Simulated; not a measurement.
{"formula": "BaSnS2", "space_group": "Pnma", "property": "electric field gradients and quadrupole couplings", "method": {"name": "r²SCAN+rVV10", "program": "dft", "known_error": "In our tests on 74 crystals, 83 quadrupole couplings of various elements lay typically 10% from the measured ones, and within 25% four times in five, though small ones can be far off."}, "notes": ["The gradients are for atoms at rest. Vzz is the tensor's principal value of largest size. A coupling is the size of eQVzz/h, for the isotope's tabulated quadrupole moment Q (Stone, IAEA, INDC(NDS)-0833, 2021). A site's number counts its element's sites in the structure's order.", "Spin–orbit coupling is left out, which can move the gradients at and beside Sn. In our tests it moved some heavy elements' by next to nothing, and Bi's in Bi₂Se₃ by over half.", "The remaining notes are on the crystal's structure and ground state.", "The gap in r²SCAN+rVV10 is typically 20 to 30% too narrow, by our tests."], "values": {"sites": {"Ba": {"Vzz_1e21_V_per_m2": -6.29, "asymmetry": 0.68, "isotope": "137Ba", "quadrupole_coupling_size_MHz": 35.9, "highest_NQR_line_MHz": 19.3}, "Sn": {"Vzz_1e21_V_per_m2": -16.4, "asymmetry": 0.24}, "S1": {"Vzz_1e21_V_per_m2": 8.63, "asymmetry": 0.17, "Vzz_axis": "towards a neighbouring Sn", "isotope": "33S", "quadrupole_coupling_size_MHz": 14.5, "highest_NQR_line_MHz": 7.27}, "S2": {"Vzz_1e21_V_per_m2": -9.68, "asymmetry": 0.6, "Vzz_axis": "at 87° to its shortest bond (to Sn)", "isotope": "33S", "quadrupole_coupling_size_MHz": 16.2, "highest_NQR_line_MHz": 8.59}}}, "structure": {"cell": {"a": 8.199, "b": 4.01, "c": 14.513}, "sites": [["Ba", "4c", 0.0901, 0.25, 0.1574], ["Sn", "4c", 0.3515, 0.25, 0.9146], ["S", "4c", 0.1782, 0.25, 0.7694], ["S", "4c", 0.3087, 0.25, 0.4929]], "relaxed_in": "r²SCAN+rVV10", "starting_structure": "a calculated one from the Open Quantum Materials Database"}, "ground_state": {"method": "r²SCAN+rVV10", "program": "dft", "energy_above_hull_meV_per_atom": 59, "magnetic_order": "none"}, "notes_on_the_results": {"notes": ["By Löwdin's projections, S1's p orbital along the axis of Vzz holds 1.43 electrons, and the two across it 1.66 each on average; S2's p orbital along the axis of Vzz holds 1.73 electrons, and the two across it 1.47 each on average. These counts move charge from anions to cations, so they compare only between sites with like neighbours, and to about 0.03 electron. In our tests such counts followed large changes of a gradient, but not always those of about 10%.", "The remaining notes are on the crystal's structure and ground state.", "The crystal lies 59 meV per atom above another structure of this formula, a measured one (COD 2106986) in space group P2_1/c."]}, "run_times": {"this_property": ["r²SCAN+rVV10 single point with electric field gradients (16 atoms, 84 k-points): 12 s on 16 vCPUs (AMD EPYC).", "r²SCAN+rVV10 single point (16 atoms, 84 k-points): 54 s on 16 vCPUs (AMD EPYC).", "Together these used 18 vCPU-minutes."]}}